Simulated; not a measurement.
{"formula": "UAu2Al", "space_group": "Pnma", "property": "Mössbauer parameters", "of": {"nucleus": "197Au"}, "method": {"name": "r²SCAN", "program": "dft", "known_error": "Those of linear gold(I) were 11 to 38% too small, and those of square-planar gold(III) up to 1.9 mm/s off, most of all where the measured one is near zero. These runs use the DFT code's usual PAW data, as the ground state did."}, "notes": ["The hyperfine field rests on the calculated magnetic order, leaves out its orbital and dipolar parts, which can be as large, and isn't given as a value. It has hardly been tested at this nucleus, and may be several times off.", "Spin–orbit coupling is left out, which can move the gradients at and beside U and Au. In our tests it moved some heavy elements' by next to nothing, and Bi's in Bi₂Se₃ by over half.", "The gradients are those of the magnetic state, whose order, uneven filling of the orbitals or slight distortion can give a site a gradient or an asymmetry that the structure's symmetry forbids.", "The line was fitted to shifts from −1.47 to +2.45 mm/s, so one outside that range may be further off.", "The remaining notes are on the crystal's structure and ground state.", "A partly filled 5f shell has several states in r²SCAN, and a calculation can end in one that is up to 0.1 eV per atom above the lowest, with another gap and another ranking of the magnetic orders. In our tests, r²SCAN's volumes for metals with moments on uranium ran from 4% too small to 7% too large.", "DFT can miss strong correlation in the 5f bands of uranium, so the real states at the Fermi level may be quite different.", "r²SCAN can give a metal moments that are too large, or that the real one lacks, and can choose the wrong order."], "caution": "The crystal's structure or ground state is in some doubt; see the notes after the results.", "values": {"sites": {"Au": {"isomer_shift_mm_per_s": null, "quadrupole_splitting_mm_per_s": -1.68, "Vzz_1e21_V_per_m2": -15.4, "asymmetry": 0.4, "Vzz_axis": "at 41° to its shortest bond (to Al)", "contact_hyperfine_field_T": null}}}, "structure": {"cell": {"a": 8.456, "b": 6.94, "c": 5.632}, "sites": [["U", "4c", 0.0589, 0.25, 0.1559], ["Au", "8d", 0.1732, 0.0449, 0.6257], ["Al", "4c", 0.3901, 0.25, 0.8428]], "relaxed_in": "r²SCAN", "starting_structure": "a calculated one from the Materials Project"}, "ground_state": {"method": "r²SCAN", "program": "dft", "energy_above_hull_meV_per_atom": 44, "magnetic_order": "antiferromagnetic"}, "notes_on_the_results": {"notes": ["The parameters are for atoms at rest. Velocities are for the γ ray of 77.3 keV. The splitting has the sign of eQVzz, for the ground level's tabulated quadrupole moment Q of +547 mb (Stone, IAEA, INDC(NDS)-0833, 2021).", "At Au the isomer shift comes out as +4.68 mm/s.", "At Au the calculation gives a contact hyperfine field of size 0.3 T.", "The isomer shift is against a source in Pt, from the density at the nucleus by a straight line that is fitted to the measured shifts of 12 sites. It misses those by nearly a fifth of their range, so the shift isn't given as a value.", "The remaining notes are on the crystal's structure and ground state.", "The ground state's moments on uranium are the spins alone, without the orbital moments that spin–orbit coupling brings. The real moments on uranium, and their order, may be quite different, and in many such metals they vanish."]}, "run_times": {"this_property": ["r²SCAN single point with electric field gradients (16 atoms, 588 k-points, spin-polarised): 4.7 min on 16 vCPUs (Intel Xeon).", "r²SCAN single point with electric field gradients on a coarser k-mesh as a check (16 atoms, 280 k-points, spin-polarised): 3.7 min on 16 vCPUs (Intel Xeon).", "Together these used 2.2 vCPU-hours."]}}